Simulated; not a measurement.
{"property": "migration barrier of a dopant or an impurity", "host": "ZnS", "host_structure": "zinc-blende", "guest": "Mg", "defect": "interstitial Mg", "charge": 2, "unpaired_electrons": 0, "choice_of_charge": "Only this charge was tried. It needn't be the stable one at a given Fermi level.", "definition": "The highest point of the lowest path that was found on which the guest can travel without end in at least one direction, counted from the defect's lowest form (a form is a relaxed local minimum), at a fixed charge and spin. As for diffusion in equilibrium, the path needn't pass through that form, though a guest that starts there has to get out of it first. The guest may take a host atom's site while that atom stays beside it (within 3.3 Å for the lowest form, unless the path has a lower one, and about 4.7 Å on the way, or 0.3 Å more in the larger cell). It leaves out the energy to form the defect, and any trapping at others.", "method": "Plane-wave PAW DFT in our DFT code, on the host's r²SCAN lattice, with the supercell fixed and all atoms free. Forms were relaxed from many starts and joined by climbing-image elastic bands, in r²SCAN at 420 eV, in 64 sites with 2×2×2 k-points. The search then went on from its low forms and hops in 216 sites with one mean-value k-point. In all it took 86 relaxations and 49 bands in r²SCAN. r²SCAN's barrier is from single points on the deciding structures, at 520 eV with 2×2×2 k-points. HSE06's adds to each of those the change from r²SCAN to HSE06 in the 64-site cell, where both relaxed the forms and the bands. HSE06 had no search of its own. The barrier has no spin polarisation. Single points at 420 eV, with the searches' k-points, then tested the lowest form and the highest saddle against r²SCAN's triplet and, if that lay under 2.5 eV above, against a start with opposite spins. Warnings about magnetism can come from those. A charged cell has a uniform background, and no correction, which would nearly cancel in a barrier. There is no zero-point, thermal, spin–orbit or added dispersion term.", "known_errors": "Against measured barriers of interstitials, r²SCAN missed 13 in covalent semiconductors, mostly silicon, by 0.11 eV on average (at worst 0.75 too low); 5 of H, Li and He in TiO₂, SnO₂ and In₂O₃ by 0.42 eV on average (at worst 1.15 too low); and 10 loosely measured ones, most in nitrides, by 0.43 eV on average (at worst 1.15 too low). HSE06 did about as well. None was of a halogen or in HfO₂, ZrO₂ or Al₂O₃, and a measured barrier can include trapping or be along a harder direction. The search can miss a lower form or path. A second one, with other random starts and twice the effort, moved 3 of 97 barriers by over 0.1 eV. VASP, on the same structures, came within 0.02 eV of 18 r²SCAN barriers of closed-shell defects in hosts with a gap, on average, and 0.11 at worst.", "migration_barrier_eV": {"r2SCAN": 0.91, "HSE06": 0.94}, "r2SCAN_barrier_is_for_travel": "in all three dimensions", "directions": {"about": "These are r²SCAN's as relaxed, and those by extent count from form A. Directions and planes are in the conventional cell, and stand for their equivalents, which together may span more dimensions than one path does. All but the lowest had a lighter search, and so are upper bounds.", "r2SCAN_barriers_by_extent_of_travel_eV": {"in all three dimensions": 0.91}}, "path": {"about": "Structures and energies here are r²SCAN's as relaxed, before the final single points, and energies count from form A. A letter stands for all of a form's copies by symmetry, and a hop may be taken either way. Up to five of the lowest forms are listed, with those on the path. Other atoms than those named may lie well off their sites.", "forms": {"A": {"r2SCAN_energy_eV": 0.0, "is": "Mg between the sites. Nearest to the guest are 4 S at 2.36 Å and 6 Zn at 2.90 Å."}, "B": {"r2SCAN_energy_eV": 0.12, "is": "Mg on a site of Zn, with a displaced Zn atom 2.9 Å from it. Nearest to the guest are 4 S at 2.37 to 2.51 Å and 1 Zn at 2.94 Å."}, "C": {"r2SCAN_energy_eV": 0.2, "is": "Mg between the sites. Nearest to the guest are 6 S at 2.63 Å and 4 Zn at 2.64 Å."}, "D": {"r2SCAN_energy_eV": 0.86, "is": "Mg 0.3 Å from a site of Zn, with a displaced Zn atom 2.7 Å from it. Nearest to the guest are 4 S at 2.30 to 2.48 Å and 1 Zn at 2.71 Å."}}, "hops": [{"hop": 1, "between": ["A", "C"], "largest_moves": "Mg by 2.3 Å", "r2SCAN_energies_along_it_eV": [0.0, 0.37, 0.91, 0.71, 0.33, 0.2], "is_the_highest": true}], "a_sequence_of_hops_that_repeats": [1, 1], "at_the_highest_saddle": "Nearest to the guest are 3 S at 2.32 to 2.33 Å and 3 Zn at 2.70 Å."}, "r2SCAN_as_relaxed_by_sites_in_the_supercell_eV": {"64": 0.92, "216": 0.91, "64, for the larger cell's form and saddle": 0.92}, "structures": {"about": "The cells are the host's r²SCAN ones. The atoms are those within 4.5 Å of the guest, in Å from it, as r²SCAN relaxed them. The saddle needn't lie beside the lowest form.", "space_group": "F-43m (216)", "conventional_cell_ang": [[5.389, 0.0, 0.0], [0.0, 5.389, 0.0], [0.0, 0.0, 5.389]], "supercell_ang": [[0.0, -16.167, 0.0], [-16.167, 0.0, 0.0], [0.0, 0.0, -16.167]], "lowest_form": ["Mg 0.00 0.00 0.00", "S 1.36 1.36 -1.36", "S -1.36 1.36 1.36", "S -1.36 -1.36 -1.36", "S 1.36 -1.36 1.36", "Zn -2.90 0.00 0.00", "Zn 0.00 0.00 2.90", "Zn 0.00 -2.90 0.00", "Zn 2.90 0.00 0.00", "Zn 0.00 2.90 0.00", "Zn 0.00 0.00 -2.90"], "highest_saddle": ["Mg 0.00 0.00 0.00", "S -2.09 0.69 0.75", "S 0.75 -2.09 0.69", "S 0.70 0.74 -2.09", "Zn 2.45 -0.97 -0.60", "Zn -0.97 -0.59 2.45", "Zn -0.57 2.45 -0.98", "S -1.98 -1.98 -1.98", "S 0.69 3.38 0.66", "S 0.67 0.68 3.38", "S 3.39 0.66 0.68", "Zn 2.04 2.03 2.04", "Zn -3.43 -0.70 -0.67", "Zn -0.67 -3.44 -0.70", "Zn -0.69 -0.68 -3.44"]}, "warnings_in_any_run_including_those_set_aside": {"cutoff_below_recommended": "The cutoff of 420 eV is below the recommended 500 eV.", "neb_end_point": "The last end point is at least 0.664 eV higher than another geometry on the same side of the energy maximum, so the barrier from this end point is underestimated.", "lost_moment": "An atom or the cell lost its initial magnetic moment."}, "run_times": ["a first look at one charge, with several r²SCAN relaxations side by side, in our DFT code (65 atoms): 322 s on 16 vCPUs (AMD EPYC).", "a stretch of the search, which is many r²SCAN relaxations and elastic bands, in our DFT code, 3 runs (65 to 217 atoms): 3,272 to 6,590 s each on 16 vCPUs (AMD EPYC).", "r²SCAN single point, in our DFT code, 2 runs (65 atoms): 39 to 40 s each on 16 vCPUs (AMD EPYC).", "r²SCAN single point, at the higher cutoff and on the finer mesh, in our DFT code, 5 runs (217 atoms): 302 to 393 s each on 16 vCPUs (AMD EPYC).", "relaxations in r²SCAN and then in HSE06, in our DFT code, 3 runs (65 atoms): 147 to 207 s each on 16 vCPUs (AMD EPYC).", "elastic bands in r²SCAN and then in HSE06, with their ends' relaxations, in our DFT code, 2 runs (65 atoms): 780 to 849 s each on 16 vCPUs (AMD EPYC).", "HSE06 single point, in our DFT code (65 atoms): 142 s on 16 vCPUs (AMD EPYC).", "r²SCAN single points that test a closed shell against spin-polarised states, in our DFT code, 3 runs (65 to 217 atoms): 101 to 470 s each on 16 vCPUs (AMD EPYC)."]}